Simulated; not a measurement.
{"formula": "C18H24I2", "space_group": "P-1", "property": "refractive index and optical absorption", "method": {"name": "r²SCAN+rVV10 by independent particles, moved to HSE06's gap, without excitons, local fields, phonons or spin–orbit coupling", "program": "dft", "known_error": "In our tests on three crystals of molecules or rare-gas atoms the refractive index was 6 to 9% too high, partly because their relaxed cells are denser than the measured ones."}, "notes": ["Local fields, which are strong in a molecule or a molecular ion, would lower the index most along its bonds, and can halve the birefringence. If p, d or f levels of I form a band edge, spin–orbit coupling mixes them, which can brighten a weak or forbidden transition, though not one that parity forbids, and can shrink the spread between polarisations.", "The onsets rest on HSE06's gap, which is too narrow in such crystals, and leave out excitons, which lower a real edge and so take back much of that error, or reverse it. In our two tests, that gap lay 0.3 and 0.4 eV above the measured edge of absorption.", "Coordinates of k are in the reciprocal axes of the conventional cell.", "The remaining notes are on the crystal's structure and ground state.", "In a crystal of molecules, the gap in r²SCAN+rVV10 was typically 35 to 45% narrower than by G₀W₀ in our tests.", "With spin–orbit coupling a gap in r²SCAN+rVV10 is usually too narrow, so it needn't be nearer the real one than the gap without."], "caution": "Some of these results are doubtful; see the notes after them.", "structure": {"cell": {"a": 6.82, "b": 6.919, "c": 8.881, "alpha": 68.39, "beta": 75.41, "gamma": 79.01}, "sites": [["C", "2i", 0.0435, 0.3948, 0.2324], ["C", "2i", 0.0542, 0.2687, 0.4128], ["C", "2i", 0.09, 0.2895, 0.688], ["C", "2i", 0.0915, 0.4073, 0.5021], ["C", "2i", 0.1082, 0.8059, 0.2197], ["C", "2i", 0.1309, 0.4268, 0.7746], ["C", "2i", 0.244, 0.4868, 0.1406], ["C", "2i", 0.2825, 0.6271, 0.2262], ["C", "2i", 0.293, 0.5004, 0.4065], ["H", "2i", 0.0104, 0.2919, 0.1753], ["H", "2i", 0.0852, 0.8064, 0.5264], ["H", "2i", 0.0986, 0.8939, 0.0908], ["H", "2i", 0.1392, 0.9141, 0.2723], ["H", "2i", 0.1365, 0.3325, 0.9033], ["H", "2i", 0.1805, 0.1435, 0.4181], ["H", "2i", 0.2374, 0.5775, 0.0112], ["H", "2i", 0.2773, 0.49, 0.7181], ["H", "2i", 0.3337, 0.5991, 0.4629], ["H", "2i", 0.3696, 0.3613, 0.1409], ["H", "2i", 0.4143, 0.3703, 0.4117], ["H", "2i", 0.4253, 0.6966, 0.163], ["I", "2i", 0.3405, 0.0205, 0.7223]], "relaxed_in": "r²SCAN+rVV10", "starting_structure": "a measured one from the Crystallography Open Database"}, "values": {"refractive_index_at_long_wavelengths": 1.84, "electronic_permittivity": 3.37, "refractive_index_at_589_nm": 1.87, "refractive_index_at_589_nm_by_polarisation": {"at 39° from b": 1.77, "at 30° from c": 1.78, "at 51° from b": 2.06}, "birefringence_at_long_wavelengths": 0.248, "birefringence_at_589_nm": 0.291, "abbe_number": 31, "onset_of_direct_absorption_at_1_per_μm_eV": 4.46, "onset_above_band_gap_eV": 0.16, "onset_of_direct_absorption_at_10_per_μm_eV": 4.81, "direct_absorption_at_589_nm_per_μm": 0, "efficiency_of_an_ideal_solar_cell_0.5_μm_thick_by_direct_absorption_percent": 0.0}, "ground_state": {"method": "r²SCAN+rVV10", "program": "dft", "energy_above_hull_meV_per_atom": 66, "magnetic_order": "none"}, "notes_on_the_results": {"notes": ["Every transition is moved up by 0.84 eV, which makes the least direct gap 4.46 eV, as in HSE06. The band gap in HSE06 is 4.29 eV, and without phonons nothing is absorbed between the two.", "The transition across r²SCAN+rVV10's least direct gap, at a point near k = (−0.12, 0.09, 0.3), is weak: its Kane energy 2|p|²/m is 0.20 eV, as a mean over polarisations. The first transition at that point whose mean Kane energy is 1 eV or more lies 0.91 eV higher.", "Some polarisation reaches 1 per μm at 4.46 eV, and each has done so by 4.77 eV. But they don't all reach it at once until 4.97 eV.", "Up to 11 eV, the mean ε₂, smoothed by 0.1 eV, has peaks of 2.5 at 5.4 eV, 2.7 at 8.2 eV and 3.4 at 9.2 eV.", "Spin–orbit coupling, which is left out, narrows the least direct gap by 0.14 eV, and may move the onsets by as much."]}, "run_times": {"this_property": ["HSE06 single point with band energies (44 atoms, 18 k-points, bands at 8 k-points): 23 s on 16 vCPUs (AMD EPYC).", "r²SCAN+rVV10 single point with independent-particle optics (44 atoms, 48 k-points, 163 bands, k·p interpolation between the k-points): 54 s on 16 vCPUs (Intel Xeon).", "r²SCAN+rVV10 single point with independent-particle optics (44 atoms, 48 k-points, 1 k-point for the optics, 64 empty bands): 20 s on 16 vCPUs (AMD EPYC).", "Together these used 26 vCPU-minutes."]}}